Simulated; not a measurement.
{"formula": "SrCaP2", "space_group": "P-62m", "property": "point defect", "of": {"defect": "Ca vacancy"}, "method": {"name": "r²SCAN+rVV10 supercell at one k-point, searched from several starting structures in PBEsol, corrected for its size, and set against HSE06's band edges", "program": "VASP 6.6.1, with our DFT code for the band edges and the permittivity, and pydefect 0.10.1 for the correction"}, "notes": ["Charges from +2 to −2 were calculated, in a supercell of 48 atoms whose images lie 9.8 Å apart. There, at one mean-value k-point, away from Γ, VASP relaxed eleven defect structures with PBEsol, and then, with r²SCAN+rVV10, the best at each charge that the defect held. A relaxation stops, often at its first step in the second functional, once it is predicted to gain under 4 meV more in the first or 8 meV in the second, and that gain is counted. One that runs out of steps may have up to 50 meV left. The size correction (after Kumagai and Oba) uses a static permittivity of 9.7 to 14.4 by axis.", "Each charge's spin was chosen at a k-point that splits degenerate levels, and in PBEsol unless another came close there, so a higher one may be the true one."], "caution": "The crystal's structure or ground state is in some doubt; see the notes after the results.", "values": {"host_band_gap_eV": 1.14, "stable_charges": null, "transition_levels": null, "formation_energy_with_fermi_level_at_valence_band_top_eV": {"-1": null}, "formation_energy_with_fermi_level_in_mid_gap_eV": null, "growth_for_these_energies": {"favours_the_defect": "most", "chemical_potentials_from_elements_at_0_K_eV": {"Ca": -2.06}, "in_equilibrium_with": ["solid CaP from the Materials Project", "solid Sr₃P₄ from the Materials Project"]}, "opposite_growth": {"chemical_potentials_from_elements_at_0_K_eV": {"Ca": -1.81}, "in_equilibrium_with": ["solid Sr₂Ca₃P₄ (structure by analogy)"], "adds_to_formation_energy_eV": 0.24}}, "structure": {"cell": {"a": 7.794, "c": 5.924}, "sites": [["Sr", "3f", 0.3618, 0, 0], ["Ca", "3g", 0.6927, 0, 0.5], ["P", "2e", 0, 0, 0.194], ["P", "4h", "1/3", "2/3", 0.3093]], "relaxed_in": "r²SCAN+rVV10", "starting_structure": "a calculated one, made by putting other elements into a structure from the Materials Project or the Crystallography Open Database and relaxing it with the learned potential PET-OMat"}, "ground_state": {"method": "r²SCAN+rVV10", "program": "our DFT code", "energy_above_hull_meV_per_atom": 0, "magnetic_order": "none"}, "notes_on_the_results": {"notes": ["Aligned by the mean electrostatic potential, HSE06's valence-band top lies 0.24 eV below r²SCAN+rVV10's, and its conduction-band bottom 0.19 eV above r²SCAN+rVV10's, whose gap is 0.71 eV with the supercell's settings. Unless it is said below, a deep level stays put while those edges move, so its depth changes by that edge's shift.", "At a charge of 0 the hole has a wide orbital made of the band's own states, so that hole's energy is counted from the valence-band top, and moves with it from r²SCAN to HSE06.", "At a charge of 0, with two unpaired electrons and 55% of the atoms' spin on four P, its 6 nearest P (at first 2.93 to 3.00 Å away) move about 0.1 Å outwards. At a charge of −2, its 6 nearest P (at first 2.93 to 3.00 Å away) move about 0.15 Å outwards.", "These further numbers aren't settled. A state at a charge of −1 isn't counted, since a carrier might trap itself more deeply. If it is counted, then by r²SCAN+rVV10's own states, at 0, −1 and −2, (0/−1) lies 0.15 eV above the valence-band top, and (−1/−2) lies 0.40 eV below the conduction-band bottom. A carrier in a wide orbital is counted from its band edge there, and moves with it from r²SCAN to HSE06. The energy of so spread a hole depends on the cell. At its one k-point, the perfect crystal's highest filled level lies 0.28 eV below the valence-band top. The formation energy in mid-gap is then 1.86 eV, under the conditions of growth that favour the defect most.", "At a charge of −2, but for the move of the conduction-band bottom to HSE06's, electrons are bound hardly more deeply than in the perfect crystal, if at all, and may lie on the host. So that charge isn't counted. A separate search, for the crystal's doping limits, found this defect lower, with a formation energy at the valence-band top of 2.42 eV at a charge of −1. So which charges are stable isn't settled, nor is any level or energy that this undercuts. Two or more of the vacancy's holes can bond the anions around it in many ways, and the search began from few of those. In our tests on cations' vacancies a wider one lowered some states by over 1 eV, and changed the stable charges of 25 of 38, mostly by adding a positive one low in the gap. So at the charges that hold that many holes the energy may be too high, and a stable charge or a level may be missing or wrong. Whether a charge more positive than −1 is stable isn't known, since that turns on an energy that this method can't give. Whether a charge more negative than −1 is stable isn't known, since that turns on an energy that this method can't give.", "These numbers aren't settled, and are only for information. The charges that came out stable are 0 and −2. With the Fermi level at the valence-band top, the formation energy came out at 2.28 eV at a charge of 0, 2.92 eV or less at −1 and 3.17 eV at −2. A bound isn't a run's energy, but that of the next charge with a weakly bound carrier added. Counted from the valence-band top, the runs put the level (0/−2) at 0.44 eV. In mid-gap the formation energy came out at 2.03 eV.", "The remaining notes are on the crystal's structure and ground state.", "At its size, the gap in r²SCAN+rVV10 is typically 20 to 40% too narrow, by our tests, and can be under half the real one."], "on_the_method": {"known_error": "This sort of defect wasn't checked systematically, but donors' levels deeper than 0.1 eV were 0.4 eV from measured ones on average, and anion vacancies' 0.6 eV; formation energies were 0.5 eV off for Schottky and Frenkel pairs, nearly all in halides, and a like calculation of neutral oxygen vacancies was 0.8 eV off."}}, "run_times": {"this_property": ["Our DFT code, r²SCAN single point, 2 runs (12 atoms): 8 s (36 k-points) and 18 s (175 k-points) on 4 vCPUs (AMD EPYC).", "Our DFT code, r²SCAN single point with band energies (12 atoms, 96 k-points, bands at 65 k-points): 12 s on 16 vCPUs (AMD EPYC).", "Our DFT code, r²SCAN single point with band energies, 2 runs (12 atoms, 96 k-points): 12 s (bands at 6 k-points) and 19 s (bands at 22 k-points) on 4 vCPUs (AMD EPYC).", "Our DFT code, HSE06 single point with band energies (12 atoms, 80 k-points, bands at 6 k-points): 1.9 min on 16 vCPUs (Intel Xeon).", "Our DFT code, r²SCAN single point with band energies (12 atoms, 80 k-points, bands at 4 k-points): 12 s on 4 vCPUs (Intel Xeon).", "Our DFT code, r²SCAN DFPT Γ-point phonons, permittivity and Born charges with their ground state (12 atoms, 96 k-points, further k-points of its own for the field's response): 1.7 min on 16 vCPUs (Intel Xeon).", "pydefect, finite-size charge corrections, 10 runs: 2 to 3 s each on 4 vCPUs (Intel Xeon), summing to 22 s.", "Its runs, timed or not, include those on the perfect crystal, and any on an element, but not those behind its hull of competing phases."]}}